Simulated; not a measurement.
{"formula": "Zr3O3N2", "space_group": "Cmcm", "property": "point defect", "of": {"defect": "Al on Zr's site", "site": ["Zr", "4c", 0, 0.1909, 0.25]}, "method": {"name": "DD-RSH-CAM supercell at one k-point, with the atoms held where r²SCAN left them after a search in PBEsol, and corrected for its size", "program": "VASP 6.6.1, with our DFT code for the band gap and the permittivities, and pydefect 0.10.1 for the correction", "known_error": "Four deep acceptors' levels were 0.4 to 1.2 eV deeper than measured."}, "notes": ["Charges from +1 to −1 were calculated, in a supercell of 80 atoms whose images lie 10.6 Å apart. There, at one mean-value k-point, away from Γ, VASP relaxed nine defect structures with PBEsol, and then, with r²SCAN, the best at each charge that the defect held. A relaxation stops, often at its first step in the second functional, once it is predicted to gain under 4 meV more in the first or 8 meV in the second, and that gain is counted. One that runs out of steps may have up to 50 meV left. The size correction (after Kumagai and Oba) uses a static permittivity of 13 to 25 by axis. Of two sites it is on the one that is lowest at a charge of −1, by 0.07 eV in PBEsol. Its other charges were started only there, and on another site its levels may differ.", "VASP then ran DD-RSH-CAM on three of the defect's structures and on the perfect cell, with the atoms held. Those are the states that were stable in r²SCAN or might become so, and the hybrid hasn't tested any other charge. The valence-band top is the perfect cell's highest level, moved by r²SCAN's step from its k-point to the true top, and the gap of 4.8 eV is DD-RSH-CAM's by our DFT code. DD-RSH-CAM's share of exact exchange falls from 100% at short range to 19% at long range, which is the inverse of the crystal's electronic permittivity, and is half way between at 0.4 Å. Where a band edge is made of d levels whose shell isn't full, DD-RSH-CAM's gap can be far too wide: by 1 to 3 eV in the monoxides from MnO to NiO (Liu et al., 2020, J. Phys.: Condens. Matter 32, 015502). In our tests it is 0.7 eV too wide in TiO₂, whose shell is empty, and in LiCoO₂, whose cobalt has no moment, it is 6.5 eV where HSE06 gives 4.2.", "Only the nearest neighbours are listed, so longer bonds may be left out.", "The remaining notes are on the crystal's structure and ground state.", "The gap in r²SCAN is typically 20 to 30% too narrow, by our tests."], "caution": "Some of these results are doubtful; see the notes after them.", "values": {"host_band_gap_eV": 4.81, "stable_charges": [0, -1], "further_charges_may_be_stable": true, "transition_levels": [{"charges": "0/-1", "above_valence_band_eV": 1.13, "below_conduction_band_eV": 3.69}]}, "structure": {"cell": {"a": 4.048, "b": 10.643, "c": 10.646}, "sites": [["Zr", "4c", 0, 0.1909, 0.25], ["Zr", "8f", 0, 0.1434, 0.5577], ["O", "4c", 0, 0.753, 0.25], ["O", "8f", 0, 0.0436, 0.1156], ["N", "8f", 0, 0.2987, 0.0789]], "relaxed_in": "r²SCAN", "starting_structure": "a calculated one from the Materials Project"}, "ground_state": {"method": "r²SCAN", "program": "our DFT code", "energy_above_hull_meV_per_atom": 7, "magnetic_order": "none"}, "notes_on_the_results": {"notes": ["As the Fermi level rises through the gap, the defect's charge goes from 0 to −1. (0/−1) lies 1.13 eV above the valence-band top and 3.69 eV below the conduction-band bottom. No positive state was found to be stable in the gap (but no starting structure put a second hole into the first one's distortion).", "Counting from the valence-band top, the study from r²SCAN's energies, in HSE06's gap of 4.1 eV, has (0/−1) at 0.66 eV. That puts (0/−1) 3.42 eV below HSE06's conduction-band bottom. That study's energy at a charge of 0 isn't plain r²SCAN's, whose self-interaction tends to spread a carrier. The trapped hole's energy is taken from its orbital, as calculated in the same structure without that carrier.", "At a charge of −1, it has 4 O at 1.98 to 2.11 Å and 2 N at 2.07 Å, where Zr had 4 O at 2.13 Å and 2 N at 2.15 Å. At a charge of 0, with one unpaired electron and 62% of the atoms' spin on one N, it has 4 O at 1.91 to 2.11 Å and 2 N at 2.00 to 2.08 Å, where Zr had 4 O at 2.13 Å and 2 N at 2.15 Å.", "With self-interaction taken out, the study in r²SCAN traps a hole 0.66 eV from the valence-band top, at a charge of 0. Methods can differ by half an eV or more on such a carrier, even on one structure.", "Another form of this crystal is 4 meV per atom lower, so this one may be unstable to a distortion that this supercell can't hold."]}, "run_times": {"this_property": ["Our DFT code, r²SCAN DFPT permittivity and Born charges with their ground state (16 atoms, 48 k-points, further k-points of its own for the field's response): 24 s on 16 vCPUs (AMD EPYC).", "Our DFT code, RPA@r²SCAN dielectric matrix at one q-point with its ground state (16 atoms, 3 k-points, 957 empty bands, 150 eV screening cutoff): 25 s on 16 vCPUs (Intel Xeon).", "Our DFT code, DD-RSH-CAM single point (16 atoms, 24 k-points): 26 s on 16 vCPUs (AMD EPYC).", "Our DFT code, DD-RSH-CAM's screened stand-in single point with band energies (16 atoms, 24 k-points, bands at 2 k-points): 53 s on 16 vCPUs (Intel Xeon).", "Our DFT code, r²SCAN single point (16 atoms, 48 k-points): 5 s on 4 vCPUs (AMD EPYC 9R45).", "Our DFT code, HSE06 single point with band energies (16 atoms, 24 k-points, bands at 2 k-points): 43 s on 16 vCPUs (Intel Xeon).", "Our DFT code, r²SCAN single point with band energies (16 atoms, 96 k-points, bands at 4 k-points): 10 s on 4 vCPUs (AMD EPYC 9R45).", "Our DFT code, r²SCAN DFPT Γ-point phonons, permittivity and Born charges with their ground state (16 atoms, 48 k-points, further k-points of its own for the field's response): 45 s on 16 vCPUs (AMD EPYC).", "pydefect, finite-size charge corrections, 16 runs: 2 to 5 s each on 4 vCPUs, summing to 48 s.", "Its runs, timed or not, include those on the perfect crystal, and the semilocal search for the defect's structures."]}}